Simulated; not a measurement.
{"formula": "Cs3Cu2Br5", "space_group": "Pnma", "property": "electric field gradients and quadrupole couplings", "method": {"name": "r²SCAN+rVV10", "program": "dft", "known_error": "In our tests on 74 crystals, 83 quadrupole couplings of various elements lay typically 10% from the measured ones, and within 25% four times in five, though small ones can be far off."}, "notes": ["The gradients are for atoms at rest. Vzz is the tensor's principal value of largest size. A coupling is the size of eQVzz/h, for the isotope's tabulated quadrupole moment Q (Stone, IAEA, INDC(NDS)-0833, 2021). A site's number counts its element's sites in the structure's order.", "The remaining notes are on the crystal's structure and ground state.", "r²SCAN+rVV10 puts Cu's and Ag's filled d levels too high, so such a compound's gap is typically 1 to 2 eV too narrow, and can close."], "structure": {"cell": {"a": 9.516, "b": 10.893, "c": 13.347}, "sites": [["Cs", "4c", 0.0941, 0.25, 0.0505], ["Cs", "8d", 0.0464, 0.5111, 0.321], ["Cu", "4c", 0.207, 0.25, 0.4508], ["Cu", "4c", 0.2548, 0.25, 0.6316], ["Br", "4c", 0.1671, 0.25, 0.7948], ["Br", "4c", 0.2972, 0.25, 0.285], ["Br", "4c", 0.4628, 0.25, 0.0113], ["Br", "8d", 0.1926, 0.561, 0.0503]], "relaxed_in": "r²SCAN+rVV10", "starting_structure": "a measured one from the Crystallography Open Database"}, "values": {"sites": {"Cs1": {"Vzz_1e21_V_per_m2": -3.32, "asymmetry": 0.12, "isotope": "133Cs", "quadrupole_coupling_size_MHz": 0.275, "highest_NQR_line_MHz": 0.059}, "Cs2": {"Vzz_1e21_V_per_m2": -3.82, "asymmetry": 0.63, "isotope": "133Cs", "quadrupole_coupling_size_MHz": 0.317, "highest_NQR_line_MHz": 0.065}, "Cu1": {"Vzz_1e21_V_per_m2": -4.18, "asymmetry": 0.71, "Vzz_axis": "at 28° to its shortest bond (to Br)", "isotope": "63Cu", "quadrupole_coupling_size_MHz": 22.2, "highest_NQR_line_MHz": 12.0}, "Cu2": {"Vzz_1e21_V_per_m2": 8.93, "asymmetry": 0.22, "Vzz_axis": "at 88° to its shortest bond (to Br)", "isotope": "63Cu", "quadrupole_coupling_size_MHz": 47.5, "highest_NQR_line_MHz": 23.9}, "Br1": {"Vzz_1e21_V_per_m2": 16.2, "asymmetry": 0.04, "isotope": "79Br", "quadrupole_coupling_size_MHz": 121, "highest_NQR_line_MHz": 60.7}, "Br2": {"Vzz_1e21_V_per_m2": 14.9, "asymmetry": 0.06, "isotope": "79Br", "quadrupole_coupling_size_MHz": 111, "highest_NQR_line_MHz": 55.6}, "Br3": {"Vzz_1e21_V_per_m2": 15.7, "asymmetry": 0.08, "isotope": "79Br", "quadrupole_coupling_size_MHz": 117, "highest_NQR_line_MHz": 58.8}, "Br4": {"Vzz_1e21_V_per_m2": 17.7, "asymmetry": 0.64, "isotope": "79Br", "quadrupole_coupling_size_MHz": 132, "highest_NQR_line_MHz": 70.4}}}, "ground_state": {"method": "r²SCAN+rVV10", "program": "dft", "energy_above_hull_meV_per_atom": 0, "magnetic_order": "none"}, "notes_on_the_results": {"notes": ["By Löwdin's projections, Cu1's d orbitals hold 9.88 electrons, and dxy + dx²−y² − (dxz + dyz)/2 − dz² is +0.02, with z along the axis of Vzz; Cu2's d orbitals hold 9.86 electrons, and dxy + dx²−y² − (dxz + dyz)/2 − dz² is −0.01, with z along the axis of Vzz. These counts move charge from anions to cations, so they compare only between sites with like neighbours, and to about 0.03 electron. A positive imbalance makes Vzz more positive, but uneven p orbitals, which aren't counted, often outweigh it."]}, "run_times": {"this_property": ["r²SCAN+rVV10 single point with electric field gradients (40 atoms, 36 k-points): 46 s on 16 vCPUs (AMD EPYC).", "r²SCAN+rVV10 single point (40 atoms, 36 k-points): 74 s on 16 vCPUs (AMD EPYC).", "Together these used 32 vCPU-minutes."]}}